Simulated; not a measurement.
{"formula": "CeScS3", "space_group": "Pnma", "property": "altermagnetism and spin splitting", "method": {"name": "r²SCAN", "program": "dft", "known_error": "Its classing of a given order agreed with a second analysis for all 137 antiferromagnets in our tests, so it is as sure as the calculated order and structure."}, "notes": ["These values belong to the calculated collinear order, which may well not be the real one, and another order would have others.", "The remaining notes are on the crystal's structure and ground state.", "r²SCAN leaves the 4f electron of trivalent Ce at the Fermi level, which can make an insulator a metal. A partly filled 4f shell has several states in r²SCAN, and a calculation can end in one that is up to 0.1 eV per atom above the lowest.", "r²SCAN can choose the wrong magnetic order, or give one to a crystal that really has none."], "caution": "Some of these results are doubtful; see the notes after them.", "values": {"is_altermagnet": false, "largest_spin_moment_within_a_sphere_μB": 0.97, "best_other_order_less_best_altermagnet_meV_per_magnetic_atom": -0.1}, "structure": {"cell": {"a": 7.184, "b": 9.58, "c": 6.533}, "sites": [["Ce", "4c", 0.0964, 0.25, 0.4659], ["Sc", "4a", 0, 0, 0], ["S", "4c", 0.4636, 0.25, 0.6245], ["S", "8d", 0.188, 0.5605, 0.6796]], "relaxed_in": "r²SCAN", "starting_structure": "a calculated one from the Materials Project"}, "ground_state": {"method": "r²SCAN", "program": "dft", "energy_above_hull_meV_per_atom": 0, "magnetic_order": "antiferromagnetic", "kind_of_order_is_decided_in_this_method": false}, "notes_on_the_results": {"notes": ["In the calculated order, spins are opposed in all of the Ce–Ce pairs at 4.57 Å and in all at 5.01 Å. The real crystal's pattern can be another.", "It isn't an altermagnet, since an inversion takes one spin's atoms to the other's, which makes the two spins' bands the same at every k-point. Of the orders that were searched, the best altermagnet lies within 1 meV per Ce of it, which is too close to rank. That compares the best order of each sort on the structure and k-points of the search's rougher runs, and so leaves out what each gains by relaxing.", "The remaining notes are on the crystal's structure and ground state.", "The magnetic order is undecided, since the lowest states are too close to rank with confidence.", "The gap depends on the order: in r²SCAN and on the same k-points, another state, with a net moment of 0.5 μB per formula unit, has a gap that is 0.12 eV narrower.", "Beside the open 4f shell of trivalent Ce, the gap in r²SCAN usually opens at the 4f levels, and one of this size was typically a third of HSE06's in our tests."]}}